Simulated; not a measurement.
{"formula": "LaTaN3", "space_group": "P1", "property": "band gap", "method": {"name": "HSE06, without phonons or spin–orbit coupling, but for the values that name the coupling", "program": "dft", "known_error": "In our tests on 150 semiconductors to which it gave 1 to 4 eV, HSE06 missed the measured gap by 0.3 eV on average, and was up to about 1 eV too narrow in ionic ones."}, "notes": ["HSE06's band edges were sought on its k-mesh, at points where the ground state's bands lie at or near their edges, and where its own levels pointed to a narrower gap. So a place that symmetry doesn't fix is usually taken from those bands, and is only rough.", "The change that spin–orbit coupling makes to the gap is from HSE06 made self-consistent with it.", "In our tests on 16 gaps under 4 eV, HSE06 with the coupling was 0.2 eV narrower than measured on average, and it can be 1 eV narrower in an ionic crystal.", "Coordinates of k are in the reciprocal axes of the conventional cell."], "caution": "The crystal's structure or ground state is in some doubt; see the notes after the results.", "structure": {"cell": {"a": 3.853, "b": 5.928, "c": 6.028, "alpha": 95.41, "beta": 95.49, "gamma": 93.51}, "sites": [["La", "1a", 0, 0, 0], ["La", "1a", 0.0471, 0.4766, 0.4431], ["Ta", "1a", 0.4902, 0.4849, 0.9532], ["Ta", "1a", 0.5665, 0.9671, 0.4731], ["N", "1a", 0.079, 0.04, 0.4279], ["N", "1a", 0.5221, 0.7566, 0.1776], ["N", "1a", 0.5428, 0.2731, 0.1745], ["N", "1a", 0.5619, 0.7408, 0.6828], ["N", "1a", 0.6947, 0.2686, 0.7091], ["N", "1a", 0.9838, 0.392, 0.8422]], "relaxed_in": "r²SCAN", "starting_structure": "a calculated one from the Alexandria database"}, "values": {"band_gap_eV": 2.32, "gap_type": "indirect", "valence_top_at": "near k = (0.38, 0.06, 0.11)", "conduction_bottom_at": "near k = (0.17, 0.07, 0.05)", "least_direct_gap_eV": 2.45, "least_direct_gap_at": "near k = (0.29, 0.06, 0.05)", "band_gap_with_spin_orbit_eV": 2.26, "least_direct_gap_with_spin_orbit_eV": 2.38}, "ground_state": {"method": "r²SCAN", "program": "dft", "energy_above_hull_meV_per_atom": 71, "band_gap_eV": 1.75, "band_gap_with_spin_orbit_eV": 1.69, "magnetic_order": "none"}, "notes_on_the_results": {"notes": ["The remaining notes are on the crystal's structure and ground state.", "Started from a learned potential's guess instead, DFT relaxes the crystal into another form, with space group P1 and 14.68 Å³ per atom, which is 7 meV per atom lower.", "Another structure of this formula, one from the Materials Project in space group P2_1/c, lies 11 meV per atom below the crystal."]}, "run_times": {"this_property": ["HSE06 single point with band energies, 2 runs (10 atoms): 16 s (32 k-points, bands at 3 k-points) and 42 s (72 k-points, bands at 7 k-points) on 16 vCPUs (Intel Xeon).", "HSE06+SOC single point with band energies (10 atoms, 32 k-points, bands at 3 k-points): 1.9 min on 16 vCPUs (Intel Xeon).", "Together these used 45 vCPU-minutes."]}}